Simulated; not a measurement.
{"formula": "InSe2", "space_group": "C2/m", "property": "Seebeck coefficient against doping and temperature", "of": {"carriers": "electrons"}, "method": {"name": "Boltzmann equation at a constant relaxation time, on HSE06's bands with spin–orbit coupling, as our own script fitted them to its levels and r²SCAN's", "program": "The DFT code and BoltzTraP2 26.3.1", "known_error": "In our tests on 16 doped crystals with gaps under 1 eV in r²SCAN, it missed 66 measured coefficients by 20 μV/K in the median, and nine in ten by under 70. Our checks add no k-points between the lines that a note describes, so a value can occasionally be off by several times what they show, above all where many bands cross near an edge, as in a supercell."}, "notes": ["Each mass is that of one parabolic band with as many electrons and the same conductivity or Seebeck coefficient. Those are of the electrons alone, and count the undoped crystal's own among them.", "The values without an axis are for grains of all orientations side by side. In so low a symmetry the axes are the conductivity's principal ones, which are found anew at each doping and temperature.", "While one sign of carrier conducts, the coefficient depends on how the relaxation time changes with energy, and not on its length. The second set of values has scattering in proportion to the density of states, which in doped crystals missed measurements by more, nearly always falling short, and sometimes had the wrong sign.", "Doping only moves the Fermi level in the static crystal's bands, which is crude at 10²¹ per cm³. Phonon drag and polarons are left out, and whether the crystal can be so doped or so heated isn't calculated."], "caution": "Some of these results are doubtful; see the notes after them.", "values": {"net_doping_per_cm3": [1e+18, 1e+19, 1e+20, 1e+21], "seebeck_coefficient_microvolt_per_K": {"300 K": [-292, -120, -55, -40], "600 K": [-395, -211, -120, -74], "900 K": [-463, -310, -184, -100]}, "seebeck_coefficient_with_scattering_by_density_of_states_microvolt_per_K": {"300 K": [-245, -80, 23, -20], "600 K": [-330, -145, -3, 3], "900 K": [-388, -203, -42, 22]}, "seebeck_coefficient_by_axis_microvolt_per_K": {"best conducting": {"300 K": [-293, -121, -53, -42], "600 K": [-395, -211, -113, -76], "900 K": [-482, -304, -173, -103]}, "second": {"300 K": [-290, -118, -54, -34], "600 K": [-391, -207, -119, -66], "900 K": [-430, -307, -183, -93]}, "third": {"300 K": [-296, -124, -64, -48], "600 K": [-406, -224, -143, -84], "900 K": [-504, -337, -211, -106]}}, "conductivity_over_relaxation_time_1e18_per_ohm_m_s": {"300 K": [0.15, 1.4, 10, 49], "600 K": [0.13, 1.2, 8.8, 47], "900 K": [0.11, 0.98, 7.5, 44]}, "conductivity_over_relaxation_time_by_axis_1e18_per_ohm_m_s": {"best conducting": {"300 K": [0.19, 1.8, 14, 60], "600 K": [0.17, 1.6, 12, 58], "900 K": [0.14, 1.3, 9.5, 55]}, "second": {"300 K": [0.19, 1.8, 12, 55], "600 K": [0.17, 1.6, 11, 53], "900 K": [0.14, 1.2, 9.1, 50]}, "third": {"300 K": [0.058, 0.57, 4.6, 31], "600 K": [0.054, 0.53, 4.2, 30], "900 K": [0.049, 0.45, 3.8, 28]}}, "undoped_seebeck_coefficient_microvolt_per_K": {"600 K": -315, "900 K": -197}, "undoped_seebeck_coefficient_with_scattering_by_density_of_states_microvolt_per_K": {"600 K": -717, "900 K": -476}, "undoped_seebeck_coefficient_by_axis_microvolt_per_K": {"best conducting": {"600 K": -25, "900 K": 36}, "second": {"600 K": -677, "900 K": -499}, "third": {"600 K": -574, "900 K": -418}}, "undoped_conductivity_over_relaxation_time_1e18_per_ohm_m_s": {"600 K": 0.0012, "900 K": 0.035}, "undoped_conductivity_over_relaxation_time_by_axis_1e18_per_ohm_m_s": {"best conducting": {"600 K": 0.0019, "900 K": 0.058}, "second": {"600 K": 0.0012, "900 K": 0.035}, "third": {"600 K": 0.00043, "900 K": 0.013}}, "undoped_carriers_of_each_sign_per_cm3": {"600 K": 6700000000000000.0, "900 K": 2.4e+17}, "fermi_level_above_the_conduction_band_bottom_eV": {"300 K": [-0.02, 0.07, 0.29, 0.49], "600 K": [-0.1, 0.03, 0.24, 0.48], "900 K": [-0.22, -0.04, 0.18, 0.46]}, "conductivity_mass_in_electron_masses": {"300 K": [0.19, 0.2, 0.28, 0.58], "600 K": [0.22, 0.23, 0.32, 0.6], "900 K": [0.28, 0.29, 0.38, 0.64]}, "seebeck_mass_in_electron_masses": {"300 K": [0.21, 0.21, 0.4, 1.3], "600 K": [0.23, 0.25, 0.49, 1.3], "900 K": [0.35, 0.37, 0.6, 1.2]}, "highest_power_factor_over_relaxation_time_1e10_W_per_m_K2_s": {"300 K": 9.9, "600 K": 28, "900 K": 46}, "doping_at_that_power_factor_per_cm3": {"300 K": 5e+20, "600 K": 6e+20, "900 K": 7e+20}, "seebeck_coefficient_at_that_power_factor_microvolt_per_K": {"300 K": -59, "600 K": -93, "900 K": -118}, "with_a_coefficient_of_at_least_100_microvolt_per_K": {"highest_power_factor_over_relaxation_time_1e10_W_per_m_K2_s": {"300 K": 2.0, "600 K": 28}, "doping_at_that_power_factor_per_cm3": {"300 K": 8e+18, "600 K": 5e+20}, "seebeck_coefficient_at_that_power_factor_microvolt_per_K": {"300 K": -137, "600 K": -101}}, "gap_of_these_bands_eV": 0.87}, "structure": {"cell": {"a": 7.285, "b": 3.909, "c": 11.072, "beta": 96.51}, "sites": [["In", "4i", 0.0213, 0, 0.2512], ["Se", "4i", 0.3174, 0, 0.866], ["Se", "4i", 0.4055, 0, 0.4062]], "relaxed_in": "r²SCAN+rVV10", "starting_structure": "a calculated one from the Alexandria database"}, "ground_state": {"method": "r²SCAN+rVV10", "program": "dft", "energy_above_hull_meV_per_atom": 49, "magnetic_order": "none"}, "notes_on_the_results": {"notes": ["The bands are r²SCAN's, corrected by a fit to HSE06's own levels at 48 k-points. Near the edges the fit misses a point that is left out of it by about 2 meV, on average.", "The bands have a gap of 0.87 eV, against a gap of 0.52 eV in r²SCAN with spin–orbit coupling. HSE06 was made self-consistent on a thin k-mesh, which can widen a narrow gap by about 0.05 eV.", "Within 0.3 eV of their bottom, the conduction bands have minima at the zone-boundary point k = (0, 0, 0.5) (one valley). Here k is in the reciprocal axes of the conventional cell. Valleys with a barrier of under 15 meV between them count as one. Where two bands cross, the interpolation can make the crossing look like a valley.", "The sums count the calculated bands' states within 1.2 eV of the band edges, with BoltzTraP2's limit on the Fermi function's argument (fd._FD_XMAX) set to 60. For the second set, our script finds the mean squared velocity at each energy in bins of 0.005 meV, on up to eight randomly shifted k-meshes.", "BoltzTraP2 interpolated the bands from 1,610 k-points that symmetry leaves distinct, and misses further points near the edges by about 1 meV. The crystal's lattice planes lie up to 11.0 Å apart, so each k-point near a band edge was put on a line of 12 across the zone, at right angles to those planes. As a check, the sums were repeated with lines of half as many, and with a Fourier series that is smoother from one line to the next, each time with other random shifts. That changes the given tables of Seebeck coefficients and conductivities by 2% or less, with a coefficient's size taken as at least 86 μV/K and at most 500.", "The undoped crystal's own electrons and holes change the coefficient by 10 μV/K or more up to 10¹⁸ per cm³ at 900 K, and the second set's often at heavier doping and lower temperature too. Those values hang on the gap, and on giving electrons and holes the same relaxation time.", "The undoped values hang on the gap, and the coefficient above all on the assumption that electrons and holes have the same relaxation time. At 600 K they hold only for a perfect crystal, since a real one's defects can outnumber so few carriers. At 300 K so few carriers cross the gap that they aren't given.", "The highest power factor is sought among the dopings of 10¹⁷ to 10²¹ per cm³ that give the coefficient the carriers' own sign, and leave the Fermi level within 0.5 eV of the gap. At 300 and 600 K its coefficient is under 100 μV/K in size, so the carriers' own conduction of heat would leave a poor thermoelectric.", "The remaining notes are on the crystal's structure and ground state.", "In r²SCAN+rVV10, a gap as narrow as this crystal's is often half the real one, or less."]}, "run_times": {"this_property": ["r²SCAN single point, 2 runs (6 atoms): 4 s (60 k-points) and 12 s (288 k-points) on 4 vCPUs (AMD EPYC).", "r²SCAN single point with band energies (6 atoms, 192 k-points, bands at 234 k-points): 9 s on 16 vCPUs (AMD EPYC).", "r²SCAN single point with band energies, 2 runs (6 atoms, 192 k-points): 9 s (bands at 33 k-points) and 12 s (bands at 22 k-points) on 4 vCPUs (AMD EPYC).", "r²SCAN+SOC single point with band energies, 7 runs (6 atoms, 120 k-points): from 11 s (bands at 34 k-points) to 30 s (bands at 138 k-points) on 16 vCPUs (AMD EPYC), summing to 1.9 min.", "Gaussian-process model of a hybrid's correction to the bands, 3 runs: 1 to 2 s each on 4 vCPUs (AMD EPYC), summing to 4 s.", "HSE06+SOC single point with band energies, 2 runs (6 atoms, 30 k-points, light settings): 55 s (bands at 16 k-points) and 76 s (bands at 20 k-points) on 16 vCPUs (AMD EPYC).", "r²SCAN+SOC single point with band energies, 7 runs (6 atoms, 120 k-points, bands at 151 k-points): 26 to 62 s each on 16 vCPUs (Intel Xeon), summing to 5.4 min.", "BoltzTraP2, band interpolation and Boltzmann transport, 3 runs (6 atoms, 6 bands): from 19 s to 23 s (both of those: 1,610 irreducible k-points) on 4 vCPUs (AMD EPYC), summing to 63 s.", "BoltzTraP2, band interpolation and search for valleys (6 atoms, 6 bands, 559 irreducible k-points): 5 s on 4 vCPUs (AMD EPYC).", "Together these used 2.7 vCPU-hours."]}}